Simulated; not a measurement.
{"material": "amorphous Zr₀.₈La₀.₂O₁.₉ on monolayer WSe₂", "family": "amorphous insulators on monolayer channels", "design": {"channel": "WSe2", "host": "Zr", "guest": "La", "share": 0.2, "nitrogen": 0}, "what": "one cell of amorphous Zr₀.₈La₀.₂O₁.₉", "formula": "La6Zr24O57", "method": "Quenched from the melt with the learned potential PET-MAD, which also gave the vibrations, and relaxed with its cell in r²SCAN (our DFT code). The gap with vibrations is from one snapshot, so its difference from the gap at rest is noisy. A gap is at Γ. It passes over one filled level for every 20 anions, and up to as many empty ones that are spread over fewer than ten atoms. The optical permittivity is from r²SCAN in VASP.", "check_against_measurements": {"summary": "This method failed its check, against 20 barriers for holes by photoemission on MoS₂ and WS₂ of one or more layers. A change of insulator was 1.31 eV off (root mean square), where 0.5 was allowed and predicting no change gives 1.28. The values were 1.0 eV off, and the worst, one each of TiO₂ and ZnO, 2.5 eV. Three changes of channel on silica were 0.95 eV off, against 0.57. Six conduction edges by internal photoemission were from 0.4 eV too low to 1.4 eV too high. These figures are from before hydrogen was tethered to the anions in the melt. The channel's gap, which the barrier for electrons subtracts, is unchecked, as are the density, the permittivity and the bonds.", "properties": {}}, "caveats": ["By our own rule, a cell is partly crystallised if its cations' strongest Bragg peak is over half a perfect crystal's. Glassy ones have 0.15 to 0.4 of it, and some lie between.", "The hybrid's gaps of these glasses can miss those of real films by about 2 eV either way. Silica's is 9.9 eV against a measured 8.9 (Afanas'ev and Stesmans, 2000)."], "quench_ps": 13.8, "partly_crystallised": true, "density_g_cm3": 5.439, "optical_permittivity_zz": 4.392, "gap_ev": {"r2scan": 4.375, "hse06": 5.438, "dielectric_dependent_pbe0": 5.995, "dielectric_dependent_pbe0_with_vibrations": 5.848}, "cations": {"La": {"anions_around": 7.833, "median_bond_angstrom": 2.526}, "Zr": {"anions_around": 6.167, "median_bond_angstrom": 2.108}}, "largest_force_left_ev_angstrom": 0.047, "structure_from_learned_potential": {"lattice_angstrom": [[10.62, 0.0, 0.0], [0.0, 10.62, 0.0], [0.0, 0.0, 10.62]], "sites_fractional": [["O", 0.3697, 0.6231, 0.8397], ["O", 0.053, 0.5569, 0.6658], ["O", 0.2493, 0.4102, 0.9278], ["Zr", 0.9948, 0.955, 0.4438], ["O", 0.5209, 0.7905, 0.5208], ["Zr", 0.0717, 0.2805, 0.2741], ["O", 0.3654, 0.8147, 0.0174], ["O", 0.2794, 0.3834, 0.6536], ["O", 0.0242, 0.4558, 0.186], ["Zr", 0.7979, 0.7918, 0.6991], ["O", 0.795, 0.4768, 0.0235], ["O", 0.7252, 0.9505, 0.6131], ["O", 0.7593, 0.2169, 0.5755], ["Zr", 0.6588, 0.5083, 0.6928], ["O", 0.8067, 0.4139, 0.7489], ["Zr", 0.9899, 0.7842, 0.9307], ["O", 0.8827, 0.6693, 0.8255], ["O", 0.0909, 0.9519, 0.9888], ["Zr", 0.302, 0.4885, 0.5002], ["Zr", 0.6176, 0.9583, 0.454], ["O", 0.7497, 0.6384, 0.5795], ["O", 0.1668, 0.8849, 0.4918], ["O", 0.4435, 0.5423, 0.0903], ["O", 0.6479, 0.3291, 0.2081], ["O", 0.3436, 0.3182, 0.1811], ["Zr", 0.5807, 0.2647, 0.5087], ["O", 0.6677, 0.4403, 0.4901], ["La", 0.1687, 0.1857, 0.5933], ["O", 0.1073, 0.6338, 0.9596], ["O", 0.696, 0.7975, 0.3589], ["O", 0.9429, 0.801, 0.571], ["Zr", 0.4799, 0.1109, 0.7574], ["O", 0.4386, 0.5868, 0.3701], ["Zr", 0.3977, 0.4274, 0.7987], ["O", 0.6457, 0.8338, 0.1001], ["O", 0.8864, 0.2975, 0.3367], ["O", 0.2725, 0.1097, 0.7983], ["O", 0.6518, 0.5642, 0.2378], ["Zr", 0.8165, 0.4427, 0.2079], ["O", 0.8949, 0.7255, 0.0904], ["O", 0.8969, 0.1903, 0.8673], ["Zr", 0.0459, 0.6327, 0.2683], ["Zr", 0.97, 0.1038, 0.0127], ["Zr", 0.6326, 0.6318, 0.4217], ["O", 0.5273, 0.3028, 0.6876], ["O", 0.9859, 0.0513, 0.608], ["O", 0.4935, 0.0821, 0.5712], ["La", 0.3188, 0.7877, 0.3719], ["Zr", 0.2637, 0.9415, 0.894], ["O", 0.4521, 0.2604, 0.9055], ["Zr", 0.8318, 0.1043, 0.7037], ["Zr", 0.1119, 0.7266, 0.621], ["La", 0.9106, 0.4231, 0.5352], ["O", 0.2186, 0.6822, 0.1942], ["O", 0.6184, 0.0995, 0.1064], ["Zr", 0.2981, 0.2452, 0.0223], ["O", 0.8772, 0.9186, 0.8283], ["La", 0.6465, 0.6381, 0.0011], ["Zr", 0.4858, 0.434, 0.2431], ["O", 0.078, 0.1119, 0.3646], ["Zr", 0.8125, 0.8437, 0.2135], ["La", 0.0045, 0.4536, 0.8527], ["Zr", 0.2894, 0.6339, 0.0204], ["Zr", 0.447, 0.7365, 0.6994], ["O", 0.1566, 0.3594, 0.4219], ["O", 0.0223, 0.2982, 0.6714], ["O", 0.9869, 0.8176, 0.3012], ["Zr", 0.7522, 0.1488, 0.2373], ["O", 0.2988, 0.6837, 0.5835], ["Zr", 0.499, 0.9549, 0.1155], ["O", 0.1515, 0.8183, 0.787], ["O", 0.1449, 0.6132, 0.4265], ["O", 0.6109, 0.1351, 0.3697], ["O", 0.8076, 0.0003, 0.3597], ["La", 0.6863, 0.2843, 0.947], ["O", 0.4716, 0.9315, 0.2962], ["O", 0.8734, 0.571, 0.3437], ["O", 0.5807, 0.472, 0.8665], ["O", 0.6554, 0.1051, 0.8153], ["O", 0.6263, 0.7058, 0.7736], ["O", 0.4753, 0.5407, 0.6318], ["O", 0.8558, 0.0066, 0.1256], ["O", 0.863, 0.2464, 0.1083], ["O", 0.427, 0.3552, 0.4212], ["O", 0.4274, 0.9136, 0.7792], ["O", 0.1154, 0.2052, 0.0877], ["O", 0.3535, 0.0566, 0.0322]]}, "structure_after_r2scan": {"lattice_angstrom": [[10.31, -0.136, 0.004], [-0.136, 10.734, -0.009], [0.004, -0.009, 10.856]], "sites_fractional": [["O", 0.3668, 0.6203, 0.8471], ["O", 0.0507, 0.5514, 0.6618], ["O", 0.2385, 0.3983, 0.9261], ["Zr", 0.9989, 0.9494, 0.4386], ["O", 0.5028, 0.8219, 0.5412], ["Zr", 0.0939, 0.2767, 0.2787], ["O", 0.3551, 0.8199, 0.0155], ["O", 0.2729, 0.3813, 0.6606], ["O", 0.0338, 0.4559, 0.199], ["Zr", 0.7941, 0.8078, 0.6956], ["O", 0.8133, 0.4769, 0.0164], ["O", 0.7333, 0.9627, 0.607], ["O", 0.766, 0.2213, 0.5683], ["Zr", 0.6641, 0.5202, 0.6906], ["O", 0.8063, 0.4123, 0.7431], ["Zr", 0.9844, 0.7846, 0.9263], ["O", 0.877, 0.6743, 0.8176], ["O", 0.0835, 0.9538, 0.9821], ["Zr", 0.3075, 0.4851, 0.513], ["Zr", 0.6155, 0.9622, 0.458], ["O", 0.7474, 0.6512, 0.5767], ["O", 0.1699, 0.8731, 0.4851], ["O", 0.4364, 0.5357, 0.0916], ["O", 0.6431, 0.329, 0.2206], ["O", 0.3197, 0.3214, 0.1951], ["Zr", 0.5789, 0.265, 0.5126], ["O", 0.6728, 0.4412, 0.5024], ["La", 0.1821, 0.1772, 0.5867], ["O", 0.1014, 0.6357, 0.9664], ["O", 0.6808, 0.7958, 0.3603], ["O", 0.9419, 0.802, 0.568], ["Zr", 0.4832, 0.1118, 0.7556], ["O", 0.4625, 0.5814, 0.3752], ["Zr", 0.3971, 0.4265, 0.8035], ["O", 0.63, 0.8321, 0.1054], ["O", 0.8958, 0.2859, 0.3237], ["O", 0.2725, 0.1053, 0.7877], ["O", 0.663, 0.5594, 0.2171], ["Zr", 0.8246, 0.4323, 0.1949], ["O", 0.8753, 0.739, 0.0777], ["O", 0.9078, 0.1994, 0.8693], ["Zr", 0.0535, 0.6315, 0.2765], ["Zr", 0.9638, 0.1039, 0.0117], ["Zr", 0.6751, 0.615, 0.4036], ["O", 0.5223, 0.3004, 0.6898], ["O", 0.997, 0.0416, 0.6], ["O", 0.4876, 0.0881, 0.5737], ["La", 0.3378, 0.7774, 0.3821], ["Zr", 0.2599, 0.9459, 0.8897], ["O", 0.4515, 0.2624, 0.9099], ["Zr", 0.8539, 0.1239, 0.6964], ["Zr", 0.1085, 0.7235, 0.6196], ["La", 0.9168, 0.4057, 0.5303], ["O", 0.2235, 0.6843, 0.2004], ["O", 0.6076, 0.1003, 0.1103], ["Zr", 0.296, 0.2493, 0.0292], ["O", 0.8779, 0.9237, 0.8248], ["La", 0.6577, 0.6402, 0.9986], ["Zr", 0.4822, 0.4364, 0.245], ["O", 0.094, 0.1092, 0.3666], ["Zr", 0.8005, 0.8486, 0.212], ["La", 0.0047, 0.4545, 0.8496], ["Zr", 0.2884, 0.6402, 0.0233], ["Zr", 0.4431, 0.742, 0.7056], ["O", 0.1566, 0.3561, 0.435], ["O", 0.0093, 0.2701, 0.6656], ["O", 0.9748, 0.807, 0.3009], ["Zr", 0.7462, 0.15, 0.2379], ["O", 0.2985, 0.6759, 0.5889], ["Zr", 0.4855, 0.9561, 0.118], ["O", 0.1521, 0.8134, 0.7837], ["O", 0.1481, 0.6055, 0.4294], ["O", 0.6099, 0.1374, 0.3762], ["O", 0.8069, 0.9983, 0.3549], ["La", 0.6899, 0.2887, 0.9348], ["O", 0.4642, 0.9381, 0.2963], ["O", 0.8643, 0.5606, 0.3472], ["O", 0.586, 0.4773, 0.8644], ["O", 0.6667, 0.1135, 0.8052], ["O", 0.6261, 0.7132, 0.7717], ["O", 0.472, 0.5377, 0.6432], ["O", 0.8499, 0.0104, 0.1285], ["O", 0.8462, 0.2477, 0.0986], ["O", 0.4259, 0.3538, 0.4264], ["O", 0.4322, 0.9158, 0.7881], ["O", 0.1103, 0.2015, 0.0925], ["O", 0.3424, 0.0613, 0.0288]]}, "run_times": ["r²SCAN and HSE06 on the channel in our DFT code, 2 runs (3 to 12 atoms): 24 to 45 s each on 16 vCPUs (AMD EPYC, Intel Xeon).", "melt, quench and vibrations of the glass with PET-MAD, 6 runs (87 atoms): 1,608 to 2,473 s each on 4 vCPUs (AMD EPYC).", "r²SCAN relaxation of the glass in our DFT code, 6 runs (87 atoms): 138 to 310 s each on 16 vCPUs (AMD EPYC, Intel Xeon).", "levels of the glass in our DFT code, once with HSE06 and twice with dielectric-dependent PBE0, 6 runs (87 atoms): 218 to 367 s each on 16 vCPUs (AMD EPYC, Intel Xeon).", "melt and quench of the film with PET-MAD, 16 runs (128 atoms): 1,091 to 3,009 s each on 4 vCPUs (AMD EPYC, Intel Xeon).", "relaxation of the sheet on the film with PET-MAD and D3, 16 runs (164 atoms): 235 to 775 s each on 4 vCPUs (AMD EPYC, Intel Xeon).", "r²SCAN+rVV10 relaxation of the stack in our DFT code, 16 runs (164 atoms): 88 to 210 s each on 16 vCPUs (AMD EPYC, Intel Xeon)."]}